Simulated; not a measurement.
{"step": "Al(CH3)2Cl* + TiF4* → Al(CH3)2ClF* + TiF3*", "face": "γ-TiAl(110)", "about": "Part of a network of reactions for the thermal atomic layer deposition of TiAl on itself. The slab was cut from the crystal at rev-vdW-DF2's lattice (a = 2.808, c = 4.064 Å), and is 8.4 Å thick, with its lowest 57% of atoms held and Al outermost. Its indices are those of the usual four-atom cell, whose a is √2 times that one. In rev-vdW-DF2 it had the lowest surface energy, by only 1 to 3%, of 8 endings of 5 low-index faces that aren't polar, each in its smallest cell, at chemical potentials midway between those of the film's equilibria with its two neighbouring solids. In rev-vdW-DF2's tests of this slab with Cl, CO and an adatom, a finer k-mesh than the energies' moved an energy of adsorption by up to 0.02 eV (1.3%), a wider cell (where the site was the same) by 0.02 eV (1.4%), and more held layers by 0.09 eV (6.0%), where the percentages are of those energies' mean size. The film is taken to be this form of the crystal, though it may grow in another, or be amorphous. The clean slab has no moment in rev-vdW-DF2, but r²SCAN+rVV10 has a magnetic state that is 5 meV an atom lower, which isn't used.", "method": "Plane-wave PAW DFT in our DFT code. rev-vdW-DF2 made the structures and vibrations, from starts that learned potentials proposed, and r²SCAN+rVV10, optB88-vdW and RPBE are single points on those structures. optB88-vdW is close kin to rev-vdW-DF2, so their agreement shows little, and RPBE has no dispersion, so it binds large fragments too weakly. A star marks what is adsorbed. Each fragment is alone in its cell on a clean face, where a film that grows is crowded and rough. Energies are electronic, with no zero-point energy unless they say so. The slab is Al48Ti36, with its lowest 48 atoms held, in a cell of 1.37 nm² by 27.5 Å, with a dipole correction. Its k-mesh is 2×2 shifted for structures and 3×3 for energies, which are extrapolated from a Gaussian smearing of 0.2 eV. Each energy had a search for lower electronic states. rev-vdW-DF2's also tested for a magnet, and the other methods have spin only where it found one. Wavenumbers are with the slab held still, so by the reduced mass the stretch of a bond to one of its atoms is too low, by up to about half where that atom is much the lighter. Reactants and products are each at their lowest found, and apart, from runs that aren't among those timed here. For a metal complex that any cycle doses, a whole silane, H2, O2, O3 and N2O, that is only among the forms in which it lands from the gas. Atoms count as bonded within 1.22 times the sum of their covalent radii plus 0.1 Å, and hollows of different stacking aren't told apart.", "search": "The learned potential PET-MAD began 36 scans and 80 guesses with the bonds half made, and refined the lowest, which it also tried at 24 other places. Another learned potential climbed from 32 copies of the lowest tops. DFT tried 3 of the lowest paths, and a lower one may exist. Moves between sites and conformers are taken to be faster than the step. One calculator jumped between all these structures, which is the likely cause of any warning on its trajectory's energy.", "known_errors": ["Against 15 barriers of small molecules on Ru, Rh, Ir and NiAl, derived from measurements (three are those of functionals that match molecular beams, one of them RPBE), the mean absolute error was 0.41 eV (46% of the mean size) in rev-vdW-DF2, 0.50 (55%) in r²SCAN+rVV10, 0.35 (39%) in optB88-vdW and 0.16 (18%) in RPBE. On average rev-vdW-DF2 put the 7 from the gas 0.56 eV (77%) too low, the 5 splittings on the surface 0.29 eV (31%) too low and the 3 recombinations 0.28 eV (22%) too high. In rev-vdW-DF2, 29 differences between them of over 0.2 eV (0.87 on average) were 58% off, and 86% had the right sign. So rev-vdW-DF2 missed our pass mark (0.2 eV and 25%, with differences under 50% off and 85% right in sign). RPBE met it. Trends between faces are barely tested. No measured case had a halogen, a precursor or a large ligand, or was on Mo or a silicide.", "In all 26 whole reactions that were checked against tabulated enthalpies (of metal halides, carbonyls and RuO₄), all four methods put the way from the gaseous precursor to the film too far uphill, by a mean 1.6 to 1.9 eV a molecule (47% to 57% of the mean size). Their spread doesn't show this error, and how it's shared among the steps is unknown.", "A random 162 steps were searched again on PET-MAD alone, about three times as hard and from another seed. In rev-vdW-DF2 its top was over 0.1 eV lower (about 14% of a typical barrier) in 24, and that much higher in 11. Only 10 of the lower ones were converged saddles that lead to the products, and those were at most 0.5 eV lower.", "As a test of the program alone, VASP made r²SCAN+rVV10 single points on the same structures for 1099 steps of smaller fragments without spin. Its barriers differed from our DFT code's by a mean 0.004 eV (0.6% of their mean size), and by at most 0.03."], "outcome": "The top is a saddle that was converged on DFT's forces, with a negative curvature along its mode. DFT relaxations from its two sides gave the structures before and after it. Those could stop at 0.05 eV/Å, so either may be a shelf and no true minimum.", "top_above_the_reactants_eV": {"rev-vdW-DF2": 1.65, "r²SCAN+rVV10": 1.9, "optB88-vdW": 1.57, "RPBE": 1.51, "range": "0.39 eV, 24% of their mean size (0.33 eV without RPBE)"}, "reaction_energy_eV": {"rev-vdW-DF2": 0.47, "r²SCAN+rVV10": 0.65, "optB88-vdW": 0.35, "RPBE": 0.15, "range": "0.50 eV, 123% of their mean size (0.30 eV without RPBE)", "signs": "agree"}, "rates": {"about": "By transition-state theory, at kT/h over the highest in free energy of the top and the two sides, with no tunnelling, diffusion or count of equivalent paths. Where two fragments meet, a constant is per site, and is to be multiplied by both coverages. The adsorbate's atoms vibrate harmonically on a rigid slab, with imaginary modes and those under 50 cm⁻¹ raised to that, which understates the entropy of what is loosely bound.", "°C": [200, 300, 400], "forward": {"rev-vdW-DF2_zero_point_change_to_the_top_eV": 0.0, "rev-vdW-DF2_prefactor_over_the_top_at_300_°C_per_s": "2.3e+14", "log10_rate_constant_per_s": {"rev-vdW-DF2": [-3.2, -0.1, 2.1], "r²SCAN+rVV10": [-5.9, -2.3, 0.2], "optB88-vdW": [-2.4, 0.6, 2.6], "RPBE": [-1.7, 1.1, 3.1], "range": [4.2, 3.4, 2.9], "range_without_RPBE": [3.5, 2.9, 2.4]}}, "backward": {"rev-vdW-DF2_zero_point_change_to_the_top_eV": -0.01, "rev-vdW-DF2_prefactor_over_the_top_at_300_°C_per_s": "8.3e+12", "log10_rate_constant_per_s": {"rev-vdW-DF2": [0.4, 2.6, 4.2], "r²SCAN+rVV10": [-0.4, 2.0, 3.6], "optB88-vdW": [-0.1, 2.2, 3.8], "RPBE": [-1.5, 1.0, 2.8], "range": [1.9, 1.6, 1.4], "range_without_RPBE": [0.8, 0.6, 0.6]}}}, "in_rev-vdW-DF2": {"apart": {"Al(CH3)2Cl*": "Al to 4 Al and 1 Ti; C to 1 Al; Cl to 1 Al", "TiF4*": "Ti to 4 Al and 1 Ti; F to 1 Al (×4)", "Al(CH3)2ClF*": "Cl to 1 Al; F to 1 Al", "TiF3*": "Ti to 4 Al and 1 Ti; F to 1 Al (×3)"}, "along_the_path": {"before": {"eV_against_the_top_on_the_structures_mesh": -0.38, "parting_Ti11–F12_Å": 2.02, "forming_Al1–F12_Å": 2.97, "bonded": "Al to 4 Al and 1 Ti; C to 1 Al; Cl to 1 Al; Ti to 2 Al and 1 Ti; F to 1 Al (×2)"}, "top": {"eV_against_the_top_on_the_structures_mesh": 0.0, "parting_Ti11–F12_Å": 2.27, "forming_Al1–F12_Å": 2.02, "bonded": "Cl to 1 Al; Ti to 2 Al and 1 Ti; F to 1 Al (×2)"}, "after": {"eV_against_the_top_on_the_structures_mesh": -0.49, "parting_Ti11–F12_Å": 3.98, "forming_Al1–F12_Å": 1.82, "bonded": "Cl to 1 Al; Ti to 4 Al and 1 Ti; F to 1 Al (×3)"}}, "at_the_top": {"bonds_to_the_slab_Å": {"Cl10–Al(s)": [2.29], "Ti11–Al(s)": [2.79, 2.82], "Ti11–Ti(s)": [3.04], "F12–Al(s)": [1.92], "F15–Al(s)": [1.83]}, "own_bonds_Å": {"Al1–C2": 1.96, "Al1–C6": 1.96, "Al1–Cl10": 2.52, "Al1–F12": 2.02, "Ti11–F12": 2.27, "Ti11–F13": 1.79, "Ti11–F14": 1.79, "Ti11–F15": 2.0}, "bader_charge_e": -1.5, "bader_charges_e": {"Al1": 2.2, "C2": -0.72, "C6": -0.72, "Cl10": -0.88, "Ti11": 1.71, "F12": -0.97, "F13": -0.65, "F14": -0.64, "F15": -0.85}, "work_function_eV": {"clean": 4.29, "with_it": 4.82}, "d_band_centre_of_the_bonded_atoms_when_clean_eV": 1.13, "largest_move_of_a_slab_atom_Å": 0.26, "wavenumbers_cm-1": "58i 37 43 54 67 80 93 107 108 113 120 134 147 155 173 183 199 201 213 240 252 282 335 362 438 538 580 624 669 681 692 702 713 1183 1189 1387 1390 1397 1399 2912 2930 2980 2994 3015 3031", "structure_Å": "Al1 0.00 0.00 2.66; C2 0.95 1.40 3.65; H3 1.20 2.28 3.03; H4 1.88 1.04 4.10; H5 0.28 1.75 4.45; C6 -0.94 -1.63 3.23; H7 -1.99 -1.68 2.92; H8 -0.94 -1.64 4.33; H9 -0.43 -2.55 2.89; Cl10 -2.06 1.43 2.46; Ti11 3.89 -0.85 1.74; F12 1.64 -0.94 1.95; F13 3.87 0.66 2.70; F14 3.66 -2.48 2.44; F15 5.86 -1.13 1.94; Al(s) -2.22 1.51 0.18; Ti(s) 3.89 0.03 -1.17; Al(s) 6.13 -1.30 0.14; Al(s) 1.66 -1.29 0.07"}}, "doubts": ["Some of these results are doubtful; see the notes after them."], "notes_on_the_results": {"doubts": ["TiF3* has a moment, but r²SCAN+rVV10 would make the whole slab a magnet. So that method ran without spin, and its energy includes rev-vdW-DF2's change with spin, of -0.01 eV.", "TiF3* has a moment in RPBE that differs from rev-vdW-DF2's by over 2 μB, so that energy may include the slab's own magnetism."]}, "run_times": ["a search for a fragment's poses with the learned potential PET-MAD (94 atoms): 450 s on 16 vCPUs (AMD EPYC).", "a search for a step's saddles with the learned potential PET-MAD (99 atoms): 4,225 s on 16 vCPUs (AMD EPYC).", "rev-vdW-DF2 search for a saddle and its ends in our DFT code, with the learned potential PET-MAD choosing the steps, 2 runs (99 atoms): 878 to 1,023 s each on 16 vCPUs (AMD EPYC).", "rev-vdW-DF2 relaxation of a slab in our DFT code (84 atoms): 24 s on 16 vCPUs (AMD EPYC).", "rev-vdW-DF2 single point on a slab in our DFT code, with a search for lower electronic states, 3 runs (84 to 99 atoms): 22 to 374 s each on 16 vCPUs (AMD EPYC).", "r²SCAN+rVV10 single point on a slab in our DFT code, with a search for lower electronic states, 2 runs (84 to 99 atoms): 122 to 140 s each on 16 vCPUs (AMD EPYC).", "optB88-vdW single point on a slab in our DFT code, with a search for lower electronic states, 2 runs (84 to 99 atoms): 37 to 65 s each on 16 vCPUs (AMD EPYC).", "RPBE single point on a slab in our DFT code, with a search for lower electronic states, 2 runs (84 to 99 atoms): 27 to 43 s each on 16 vCPUs (AMD EPYC).", "searches for saddles and their ends with a learned potential, and not DFT (99 atoms): 35 s on one shared H100.", "rev-vdW-DF2 force constants of an adsorbate by finite differences in our DFT code, 3 runs (99 atoms): 349 to 458 s each on 16 vCPUs (AMD EPYC)."]}